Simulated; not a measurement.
{"formula": "Na2S2O3", "space_group": "P2_1/c", "property": "point defect", "of": {"defect": "S vacancy", "site": ["S", "4e", 0.2883, 0.1047, 0.4753]}, "method": {"name": "DD-RSH-CAM supercell at one k-point, with the atoms held where r²SCAN left them after a search in PBEsol, and corrected for its size", "program": "VASP 6.6.1, with our DFT code for the band gap and the permittivities, and pydefect 0.10.1 for the correction", "known_error": "Seven anion vacancies' levels were 0.2 eV from measured ones on average."}, "notes": ["The remaining notes are on the crystal's structure and ground state.", "The gap in r²SCAN is typically 20 to 30% too narrow, by our tests."], "caution": "Some of these results are doubtful; see the notes after them.", "structure": {"cell": {"a": 8.48, "b": 8.077, "c": 6.4, "beta": 96.81}, "sites": [["Na", "4e", 0.0464, 0.1967, 0.1236], ["Na", "4e", 0.4177, 0.6261, 0.7046], ["S", "4e", 0.2331, 0.5479, 0.2044], ["S", "4e", 0.2883, 0.1047, 0.4753], ["O", "4e", 0.1182, 0.0372, 0.824], ["O", "4e", 0.1634, 0.7041, 0.1163], ["O", "4e", 0.3834, 0.5857, 0.3394]], "relaxed_in": "r²SCAN", "starting_structure": "a measured one from the Crystallography Open Database"}, "values": {"stable_charges": null, "transition_levels": null}, "ground_state": {"method": "r²SCAN", "program": "our DFT code", "energy_above_hull_meV_per_atom": 44, "magnetic_order": "none"}, "notes_on_the_results": {"notes": ["Charges from +2 to −2 were calculated, in a supercell of 56 atoms whose images lie 10.0 Å apart. There, at one mean-value k-point, away from Γ, VASP relaxed ten defect structures with PBEsol, and then, with r²SCAN, the best at each charge that the defect held. A relaxation stops, often at its first step in the second functional, once it is predicted to gain under 4 meV more in the first or 8 meV in the second, and that gain is counted. One that runs out of steps may have up to 50 meV left. The size correction (after Kumagai and Oba) uses a static permittivity of 5.3 to 6.7 by axis. Of two sites it is on the one that is lowest at a charge of 0, by 0.01 eV in PBEsol. Its other charges were started only there, and on another site its levels may differ.", "VASP then ran DD-RSH-CAM on five of the defect's structures and on the perfect cell, with the atoms held. Those are the states that were stable in r²SCAN or might become so, and the hybrid hasn't tested any other charge. The valence-band top is the perfect cell's highest level, moved by r²SCAN's step from its k-point to the true top, and the gap of 7.9 eV is DD-RSH-CAM's by our DFT code. DD-RSH-CAM's share of exact exchange falls from 100% at short range to 38% at long range, which is the inverse of the crystal's electronic permittivity, and is half way between at 0.4 Å.", "Its levels in DD-RSH-CAM aren't settled, since not every run finished soundly.", "Counting from the valence-band top, the study from r²SCAN's energies, in HSE06's gap of 5.7 eV, has (+1/0) at 0.92 eV; (0/−1) at 4.32 eV; (−1/−2) at 4.39 eV. That puts (+1/0) 4.77 eV, (0/−1) 1.37 eV and (−1/−2) 1.29 eV below HSE06's conduction-band bottom.", "These further numbers aren't settled. By DD-RSH-CAM's own states, at +1, 0, −1 and −2, (+1/0) lies 2.29 eV above the valence-band top, and (0/−2) lies 1.99 eV below the conduction-band bottom."]}, "run_times": {"this_property": ["Our DFT code, r²SCAN DFPT permittivity and Born charges with their ground state (28 atoms, 24 k-points, further k-points of its own for the field's response): 19 s on 16 vCPUs (AMD EPYC).", "Our DFT code, RPA@r²SCAN dielectric matrix at one q-point with its ground state (28 atoms, 2 k-points, 1,816 empty bands, 150 eV screening cutoff): 63 s on 16 vCPUs (Intel Xeon).", "Our DFT code, DD-RSH-CAM single point (28 atoms, 12 k-points): 43 s on 16 vCPUs (Intel Xeon).", "Our DFT code, DD-RSH-CAM's screened stand-in single point with band energies (28 atoms, 12 k-points, bands at 2 k-points): 76 s on 16 vCPUs (Intel Xeon).", "Our DFT code, r²SCAN single point (28 atoms, 24 k-points): 21 s on 4 vCPUs (Intel Xeon).", "Our DFT code, HSE06 single point with band energies (28 atoms, 12 k-points, bands at 2 k-points): 82 s on 16 vCPUs (Intel Xeon).", "Our DFT code, r²SCAN single point with band energies (28 atoms, 54 k-points, bands at 4 k-points): 9 s on 16 vCPUs (Intel Xeon).", "Our DFT code, r²SCAN DFPT Γ-point phonons, permittivity and Born charges with their ground state (28 atoms, 24 k-points, further k-points of its own for the field's response): 1.9 min on 16 vCPUs (Intel Xeon).", "pydefect, finite-size charge corrections, 14 runs: 1 to 4 s each on 4 vCPUs, summing to 34 s.", "Its runs, timed or not, include those on the perfect crystal, and the semilocal search for the defect's structures."]}}